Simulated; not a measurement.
{"title": "The residual resistivity of TiAl (L10) with N between the sites, 5.9 for each 100 of all its sites", "composition, at.%": {"Ti": 47.2, "Al": 47.2, "N": 5.6}, "the perfect crystal": "TiAl (L10), P4/mmm (123)", "series": ["The residual resistivity of TiAl (L10) with N between the sites", "The residual resistivity of TiAl (L10) with defects, about 6 for each 100 of all the crystal's sites", "The residual resistivity of conductors with N between the sites, about 6 for each 100 of all the crystal's sites"], "method": "The Kubo–Greenwood formula, summed by our own script on the levels and velocities of plane-wave PAW DFT in VASP 6.6.1, in r²SCAN, PBEsol and LDA, all on structures that PBEsol relaxed at 520 eV on 2×2×2 k-points. Each method has one self-consistent run on each cell, on 8 other inequivalent k-points, at 400 eV, with a Gaussian smearing of 0.1 eV and the PBE PAW datasets N, Al and Ti_pv. The runs have no spin, and no moments were tried. A periodic cell conducts perfectly by itself, so each one's conductivity, as a mean over directions, was summed with an added scattering rate η of 0.1 to 0.5 eV (a Lorentzian's half width), and fitted to 1/(ρ + aη) + cη. The result is the cells' mean ρ, and the extrapolation is our own. The atoms are at rest, so it leaves out phonons, as well as grain boundaries, surfaces, spin–orbit coupling and localisation beyond the cell.", "structures found by": "Three supercells of different shapes each had 102 Ti and 102 Al sites. In each, 12 N atoms were put at random, but at least 2.45 Å apart, on images of one place. That place is the lowest that the learned potential PET-MAD found for a lone one, by relaxing it from 6 holes and points between neighbours. Each cell was shaken and relaxed on PET-MAD, and PBEsol then relaxed its atoms and its cell. The disorder is frozen in, and wasn't annealed. We didn't calculate whether the crystal would hold so much, or would hold it in this form, so a real film may instead have other defects, clusters or a second phase.", "our tests": "We compared about 680 of our results with about 3 defects for each 100 sites, in PBEsol, with the dilute limit by another method and program, which they needn't match exactly. In hosts with ample carriers, about 530 defects with no spin gave a median of 0.99 times that limit, with four fifths between 0.78 and 1.22 times, and all between 0.3 and 2.5. Another 70 weak scatterers, whose limit is under 5 µΩ·cm, gave 0.8 to 2.3 times, and 34 that were run with spin 0.2 to 1.9. In semimetals and other hosts with few carriers, 46 gave 0.1 to 3.3 times. That leaves out the cases that we call unresolved and ten whose guests lay in another place, and no larger amount was compared. The functionals share these errors, so their spread is no bound on them.", "lab check": "This method narrowly passed its lab check on crystals. r²SCAN (or PBEsol, for three with moments) was off by a factor of 1.32 on average, where our limit for passing is 1.35, against the measured residual resistivities of 21 crystals with 2 to 26% of vacancies or solutes. It gave 0.6 to 1.3 times the measured value, but 3.5 times for one nitride whose perfect crystal is unstable. It put in the right order all ten pairs that differ only in amount, and whose measured values differ by over 20%. None had interstitials or exchanged atoms, and none was of NiAl, TiN, Ru, Mo, Rh or Ir.", "doubts": ["These cells have no spin, though r²SCAN gives their host or guest moments in some of our other runs. So r²SCAN's value may not be for its own lowest state."], "results": {"r²SCAN": {"the residual resistivity, in µΩ·cm": 53.2, "the same from each cell alone, µΩ·cm": [49.5, 57.0, 52.9], "the same from η of 0.2 to 0.6 eV, µΩ·cm": 58.4, "the same for the perfect crystal, which should give zero, µΩ·cm": 2.1, "states at the Fermi level, per eV and atom": 0.7, "the perfect crystal's states there": 0.75}, "PBEsol": {"the residual resistivity, in µΩ·cm": 50.6, "the same from each cell alone, µΩ·cm": [48.7, 53.6, 49.5], "the same from η of 0.2 to 0.6 eV, µΩ·cm": 55.8, "the same for the perfect crystal, which should give zero, µΩ·cm": 2.7, "states at the Fermi level, per eV and atom": 0.79, "the perfect crystal's states there": 0.89}, "LDA": {"the residual resistivity, in µΩ·cm": 50.2, "the same from each cell alone, µΩ·cm": [48.8, 52.7, 49.1], "the same from η of 0.2 to 0.6 eV, µΩ·cm": 55.5, "the same for the perfect crystal, which should give zero, µΩ·cm": 2.8, "states at the Fermi level, per eV and atom": 0.8, "the perfect crystal's states there": 0.91}}, "the methods' range, as % of their mean": 6, "the resistivity over the number of defects for each 100 of all the sites, µΩ·cm": {"r²SCAN": 9.0, "PBEsol": 8.6, "LDA": 8.5}, "the relaxed cells, in PBEsol": {"density, g/cm³": 3.97, "the perfect crystal's density, g/cm³": 3.94, "swelling over the perfect crystal with as many sites, % by volume (unsure by 0.5 points or more)": 1.3, "a guest's mean number of host atoms within 1.25 times its distance from the second nearest": {"Al": 2.0, "Ti": 4.0}, "the largest principal strain of any cell against the perfect crystal, at equal volumes, % (unsure by up to 2 points)": 2.8, "rms move of the atoms from their sites, Å": 0.06, "shortest and typical distance from an atom of the first element to the nearest of the second, Å": {"N–N": [2.9, 3.12], "N–Al": [1.95, 2.0], "N–Ti": [2.02, 2.03], "Al–Al": [2.76, 2.8], "Al–Ti": [2.69, 2.79], "Ti–Ti": [2.76, 2.8]}}, "the first cell": {"vectors, Å": [[-0.008, 11.351, -7.926], [-14.206, -2.831, -3.968], [-5.684, 8.518, 11.891]], "atoms, Å": [["N", -11.39, 8.5, 2.01], ["N", -8.53, 5.63, 2.01], ["N", -5.62, 5.67, 1.95], ["N", -5.68, 0.04, -2.01], ["N", -11.37, 11.4, 1.99], ["N", -5.69, 8.56, 5.95], ["N", -16.99, 2.82, 2.0], ["N", -17.1, 5.7, 5.91], ["N", -14.18, 5.68, 5.88], ["N", -5.7, 8.52, -5.97], ["N", -14.26, 17.03, 2.0], ["N", -5.72, 5.62, 5.99], ["Al", -17.02, 14.13, -3.92], ["Al", -16.98, 5.74, 0.05], ["Al", -17.05, 5.74, 3.9], ["Al", -17.12, 5.69, 7.92], ["Al", -17.04, 8.54, 0.03], ["Al", -17.07, 8.61, 3.98], ["Al", -17.02, 11.29, -3.97], ["Al", -17.07, 11.37, -0.03], ["Al", -17.07, 11.41, 3.96], ["Al", -17.1, 14.16, -0.07], ["Al", -14.23, 0.04, -3.99], ["Al", -14.19, 11.32, -7.93], ["Al", -14.22, 2.87, -3.96], ["Al", -14.15, 2.82, 0.03], ["Al", -14.16, 14.12, -3.93], ["Al", -14.21, 5.7, -7.94], ["Al", -14.2, 5.69, -3.94], ["Al", -14.2, 5.67, 0.04], ["Al", -14.18, 5.68, 3.93], ["Al", -14.19, 5.68, 7.91], ["Al", -14.21, 8.51, -7.95], ["Al", -14.19, 8.5, -3.93], ["Al", -14.24, 8.5, 0.03], ["Al", -14.23, 8.58, 3.99], ["Al", -14.24, 8.58, 7.9], ["Al", -14.17, 11.3, -3.93], ["Al", -14.25, 11.35, 0.0], ["Al", -14.26, 11.4, 3.96], ["Al", -14.23, 14.17, -0.03], ["Al", -14.26, 14.19, 3.94], ["Al", -11.42, 0.07, -4.0], ["Al", -11.39, 11.33, -7.96], ["Al", -11.38, 2.88, -3.96], ["Al", -11.37, 2.81, 0.01], ["Al", -11.36, 14.11, -3.93], ["Al", -11.4, 5.7, -7.95], ["Al", -11.37, 5.7, -3.93], ["Al", -11.4, 5.62, 0.02], ["Al", -11.36, 5.63, 3.99], ["Al", -11.34, 17.02, -0.02], ["Al", -11.43, 8.51, -7.96], ["Al", -11.36, 8.5, -3.92], ["Al", -11.38, 8.49, -0.01], ["Al", -11.38, 8.53, 4.04], ["Al", -11.35, 8.58, 7.87], ["Al", -11.36, 11.3, -3.92], ["Al", -11.36, 11.37, -0.03], ["Al", -11.39, 11.41, 4.01], ["Al", -11.34, 14.19, 0.0], ["Al", -11.38, 14.21, 3.95], ["Al", -8.58, 0.03, -0.03], ["Al", -8.54, 2.9, -3.96], ["Al", -8.54, 2.82, 0.01], ["Al", -8.54, 14.09, -3.97], ["Al", -8.54, 5.7, -3.95], ["Al", -8.53, 5.66, -0.02], ["Al", -8.55, 5.63, 4.03], ["Al", -8.55, 5.66, 7.9], ["Al", -8.61, 8.51, -7.91], ["Al", -8.56, 8.5, -3.95], ["Al", -8.47, 8.53, 0.04], ["Al", -8.54, 8.57, 3.98], ["Al", -8.55, 8.55, 7.89], ["Al", -8.54, 11.3, -3.96], ["Al", -8.48, 11.34, 0.02], ["Al", -8.51, 11.4, 3.96], ["Al", -8.55, 11.42, 7.91], ["Al", -8.51, 14.17, -0.02], ["Al", -8.5, 14.22, 3.95], ["Al", -8.49, 17.04, 3.93], ["Al", -5.68, 0.04, 0.02], ["Al", -5.7, 2.91, -3.97], ["Al", -5.67, 2.85, 0.0], ["Al", -5.67, 14.11, -3.97], ["Al", -5.7, 5.68, -3.97], ["Al", -5.63, 5.7, -0.03], ["Al", -5.66, 5.62, 3.97], ["Al", -5.74, 16.96, 0.04], ["Al", -5.67, 8.5, -7.99], ["Al", -5.7, 8.51, -3.95], ["Al", -5.65, 8.54, 0.04], ["Al", -5.66, 8.57, 3.94], ["Al", -5.74, 8.57, 7.95], ["Al", -5.68, 11.33, -3.99], ["Al", -5.66, 11.32, 0.01], ["Al", -5.67, 11.42, 3.98], ["Al", -5.71, 11.45, 7.92], ["Al", -5.68, 14.12, -0.02], ["Al", -5.68, 14.22, 3.94], ["Al", -5.7, 17.03, 3.9], ["Al", -2.81, 0.02, -0.04], ["Al", -2.82, 2.87, 0.0], ["Al", -2.8, 14.12, -3.95], ["Al", -2.85, 5.71, -3.97], ["Al", -2.8, 5.7, 0.02], ["Al", -2.76, 5.66, 3.96], ["Al", -2.82, 8.52, -3.98], ["Al", -2.83, 8.51, 0.03], ["Al", -2.83, 11.33, -3.98], ["Al", -2.83, 11.32, 0.01], ["Al", -5.73, 8.53, 11.83], ["Al", -14.22, 2.9, -7.93], ["Ti", -15.65, 4.27, 5.91], ["Ti", -15.62, 7.14, 2.07], ["Ti", -15.63, 7.11, 5.95], ["Ti", -10.02, -1.38, -2.07], ["Ti", -15.66, 9.97, 1.99], ["Ti", -15.65, 10.01, 5.95], ["Ti", -15.63, 12.73, -2.02], ["Ti", -15.69, 12.79, 1.95], ["Ti", -9.97, 4.3, -5.94], ["Ti", -15.71, 15.59, 1.9], ["Ti", -12.8, 1.42, -2.0], ["Ti", -12.74, 12.72, -5.93], ["Ti", -12.79, 4.25, -1.97], ["Ti", -12.78, 4.2, 2.06], ["Ti", -12.74, 15.56, -1.97], ["Ti", -12.79, 7.11, -5.93], ["Ti", -12.78, 7.08, -1.92], ["Ti", -12.83, 7.03, 2.04], ["Ti", -12.74, 7.16, 5.97], ["Ti", -7.12, -1.4, -1.99], ["Ti", -12.78, 9.91, -5.93], ["Ti", -12.78, 9.91, -1.91], ["Ti", -12.79, 9.95, 1.99], ["Ti", -12.8, 10.0, 5.94], ["Ti", -7.14, 1.49, -2.0], ["Ti", -12.77, 12.73, -1.92], ["Ti", -12.85, 12.82, 1.96], ["Ti", -12.81, 12.8, 5.9], ["Ti", -12.77, 15.61, 1.97], ["Ti", -7.17, 7.09, -5.99], ["Ti", -9.98, 1.45, -2.02], ["Ti", -9.96, 12.7, -5.94], ["Ti", -9.95, 4.27, -1.94], ["Ti", -9.99, 4.16, 2.01], ["Ti", -9.95, 15.58, -2.02], ["Ti", -9.99, 7.11, -5.98], ["Ti", -9.94, 7.09, -1.87], ["Ti", -9.96, 7.07, 2.0], ["Ti", -9.95, 7.1, 5.9], ["Ti", -9.92, 18.43, 1.99], ["Ti", -9.99, 9.91, -5.98], ["Ti", -9.93, 9.91, -1.9], ["Ti", -9.97, 9.96, 1.99], ["Ti", -9.98, 9.99, 5.92], ["Ti", -4.24, 1.5, -2.0], ["Ti", -9.93, 12.73, -1.94], ["Ti", -9.9, 12.84, 1.98], ["Ti", -9.97, 12.8, 5.9], ["Ti", -9.93, 15.62, 1.99], ["Ti", -4.23, 7.09, -5.96], ["Ti", -7.12, 12.74, -5.98], ["Ti", -7.1, 4.3, -1.92], ["Ti", -7.07, 4.24, 2.01], ["Ti", -7.16, 15.49, -2.03], ["Ti", -7.09, 7.11, -1.94], ["Ti", -7.08, 7.08, 2.06], ["Ti", -7.12, 7.1, 5.91], ["Ti", -7.13, 7.1, 9.81], ["Ti", -7.18, 9.95, -6.04], ["Ti", -7.09, 9.91, -1.99], ["Ti", -7.07, 9.95, 2.05], ["Ti", -7.15, 10.03, 5.94], ["Ti", -7.14, 9.97, 9.85], ["Ti", -7.09, 12.7, -1.99], ["Ti", -7.07, 12.77, 1.98], ["Ti", -7.11, 12.84, 5.94], ["Ti", -1.44, 4.3, -2.0], ["Ti", -7.12, 15.6, 1.93], ["Ti", -7.09, 15.64, 5.92], ["Ti", -1.4, 9.94, -5.98], ["Ti", -4.24, 1.42, 1.94], ["Ti", -4.26, 4.31, -1.95], ["Ti", -4.16, 4.23, 2.04], ["Ti", -4.24, 15.56, -1.99], ["Ti", -4.26, 7.11, -1.99], ["Ti", -4.18, 7.14, 2.1], ["Ti", -4.29, 7.05, 5.98], ["Ti", -18.54, 4.23, 5.82], ["Ti", -4.22, 9.96, -6.0], ["Ti", -4.26, 9.92, -2.01], ["Ti", -4.24, 9.95, 2.06], ["Ti", -4.23, 10.02, 5.99], ["Ti", -18.55, 7.17, 5.89], ["Ti", -4.24, 12.71, -1.98], ["Ti", -4.25, 12.76, 1.98], ["Ti", -18.48, 10.01, 1.98], ["Ti", -12.82, 1.49, -5.95], ["Ti", -4.28, 15.56, 1.89], ["Ti", -18.49, 12.81, 1.95], ["Ti", -12.83, 7.1, -9.99], ["Ti", -1.41, 1.42, 1.96], ["Ti", -15.59, 1.42, -1.94], ["Ti", -15.54, 12.71, -5.93], ["Ti", -1.43, 7.12, -1.98], ["Ti", -15.6, 4.26, -1.92], ["Ti", -15.56, 4.29, 2.05], ["Ti", -15.62, 7.09, -5.93], ["Ti", -15.62, 7.1, -1.97], ["Ti", -15.59, 9.89, -5.94], ["Ti", -15.62, 9.92, -1.97], ["Ti", -12.82, -1.42, -2.06], ["Ti", -12.8, 4.31, -5.93]]}, "run_times": ["relaxations with the learned potential PET-MAD, and not DFT, 5 runs (59 to 216 atoms): 49 to 60 s each on 4 vCPUs (AMD EPYC).", "PBEsol relaxation, in VASP, 4 runs (204 to 216 atoms): 928 to 3,777 s each on 32 vCPUs (AMD EPYC).", "r²SCAN single point with optical matrix elements, in VASP, 6 runs (204 to 216 atoms): 2,212 to 5,708 s each on 32 vCPUs (AMD EPYC, Intel Xeon).", "PBEsol single point with optical matrix elements, in VASP, 6 runs (204 to 216 atoms): 2,087 to 3,004 s each on 32 vCPUs (AMD EPYC, Intel Xeon).", "LDA single point with optical matrix elements, in VASP, 6 runs (204 to 216 atoms): 1,680 to 5,351 s each on 32 vCPUs (AMD EPYC)."]}